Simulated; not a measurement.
{"formula": "Ba2Rh2Ir3B4", "space_group": "Fmmm", "property": "optical response and colour of a metal", "method": {"name": "r²SCAN", "program": "dft", "known_error": "In our tests on 21 metals, its reflectance near 633 nm missed the measured one by 4 percentage points in the median, but by 19 to 28 in copper, TiN and AuAl₂, and in an earlier test by 38 in VN."}, "notes": ["The spectrum is that of independent particles, without local fields or spin–orbit coupling. The free electrons' damping isn't calculated, but taken as 0.1 eV. The transitions between bands are smeared by 0.1 eV, and their lifetimes, which would smooth peaks and dips, are left out.", "A reflectance is a flat surface's at normal incidence, and the colour is that of its mirror reflection in daylight. They and ε are means over polarisations. The film is free-standing and has that mean ε, and the sunlight is AM1.5G. The sphere is far smaller than the wavelength, and a value for a range is a mean over photon energy.", "The lowest plasmon is taken as the first energy at which ε₁ rises through zero with an ε₂ under 2, or under 5 if that zero is sharp. The strongest peak of energy loss can lie far higher. Over 8 eV ε₁ often grazes zero, so the plasmon can be many eV wide, and another zero could have counted. Its energy hasn't been tested against measurement."], "structure": {"cell": {"a": 5.61, "b": 10.45, "c": 11.308}, "sites": [["Ba", "8i", 0, 0, 0.3565], ["Rh", "8e", 0.25, 0.25, 0], ["Ir", "4a", 0, 0, 0], ["Ir", "8f", 0.25, 0.25, 0.25], ["B", "16m", 0, 0.1649, 0.1282]], "relaxed_in": "r²SCAN", "starting_structure": "a guess, made by putting other elements into another crystal's structure, and relaxing or resizing it with learned potentials"}, "values": {"unscreened_plasma_energy_of_free_electrons_eV": 3.18, "least_unscreened_plasma_energy_over_polarisations_eV": 2.73, "polarisation_of_plasmon_and_onset": "along c", "lowest_plasmon_eV": 12.79, "interband_onset_eV": null, "reflectance_percent": {"450 nm": 41, "550 nm": 46, "633 nm": 49, "650 nm": 50}, "permittivity_at_633_nm": {"ε1": 3.1, "ε2": 16}, "interband_ε2": {"0.5 eV": 19, "0.75 eV": 16, "1 eV": 19, "1.25 eV": 25, "1.5 eV": 22, "2 eV": 15, "3 eV": 11, "5 eV": 8.8}, "colour_CIELAB": {"L*": 73, "a*": 2, "b*": 6, "C*": 6}, "sunlight_absorbed_by_an_opaque_piece_percent": 51, "daylight_through_a_10_nm_film_percent": 30, "width_of_hyperbolic_range_eV": 0.0, "absorption_of_a_small_sphere_in_water_um2_per_um3": {"400 to 700 nm": 16, "700 to 1350 nm": 4.7}, "mean_interband_ε2_from_800_to_2500_nm": 20}, "ground_state": {"method": "r²SCAN", "program": "dft", "energy_above_hull_meV_per_atom": 0, "magnetic_order": "none"}, "notes_on_the_results": {"notes": ["The free electrons' plasma energy is 3.18 eV (3.2 along a, 2.7 along b and 3.6 along c). The plasmon is given for light polarised along c, where the crystal conducts best. That polarisation's ε₁ first rises through zero at 0.78 eV, but with an ε₂ of 6.3 that is too damped to count as a plasmon. The lowest zero that is sharp, or has little loss, is the plasmon at 12.79 eV.", "Up to 8 eV, the mean ε₂ of the transitions between bands has a local peak of 25 at 1.3 eV. For light polarised along c, the ε₂ of the transitions between bands is already over 1 at 0.3 eV, the lowest energy that is looked at, so no onset is given. A clear window, in which it stays under 1 just above the plasmon, is looked for only where the plasmon lies under 5 eV.", "At 633 nm, by axis, ε is 6.2 + 14i along a, −6.0 + 14i along b and 9.0 + 19i along c. Depending on the polarisation, it reflects 42% along a, 58% along b and 48% along c, a contrast of 16 points.", "The absorption of a small sphere of it in water has no strong, clear peak between 0.5 and 5 eV, but rises to 43 μm² per μm³ by 5 eV. The sphere's plasmon needs ε₁ near −3.5 and a small ε₂.", "From 5.34 eV to 7.16 eV, ε₁ is negative for one polarisation and positive for another, and that is the widest of several such stretches. But to count as hyperbolic it has to be larger in size than ε₂ in both, and no such range is 0.05 eV wide. Within that stretch it comes nearest at 6.00 eV, where ε is −1.5 + 7.0i along a, 2.0 + 5.7i along b and 1.1 + 8.1i along c."]}, "run_times": {"this_property": ["r²SCAN single point with independent-particle optics (11 atoms, 360 k-points, 145 bands, k·p interpolation between the k-points): 1.9 min on 4 vCPUs (AMD EPYC)."]}}